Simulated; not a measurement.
{"material": "amorphous SiO₂/largely crystalline HfO₂ with an oxide layer of 75% Yb and 25% Mg", "family": "dipole layers between amorphous silica and largely crystalline hafnia", "design": {"dopant": "Mg", "codopant": "Yb", "share": 75}, "added_cations_1e14_per_cm2": {"Mg": 1.81, "Yb": 5.44}, "method": "Learned potentials made this structure. NEP89 quenched the two films, and PET-MAD relaxed them, and then, with every mass set to 25 u, melted the middle of the stack at 5000 K, held it at 3200 K for 4.5 ps, cooled it to 1400 K in 9 ps and then to 100 K, and relaxed it. r²SCAN in VASP at 420 eV (PAW, Γ point, dipole correction) then relaxed it for up to 12 steps, towards 0.12 eV/Å. Atoms tagged 0 stayed where the potentials put them, and those tagged 2 moved as one body. A threshold shift is the vacuum step of a blank, which is the same stack with a layer of HfO₂, less this stack's. The learned potential is poor for open 4f shells, so it melted Lu in place of Yb, and only the DFT relaxation tells the two apart. There Yb is trivalent, with its 4f electrons held in the core, so their levels are left out of the gap. Our DFT code has no PAW file of Eu, Gd or Yb with 4f in the core, so VASP calculated these cells. The undoped ones are our DFT code's.", "check_against_measurements": "This method missed its check: for six elements, differences between mean shifts were 0.32 V off, where 0.25 was allowed and predicting no change gives 0.44. That supports a large change's direction, and not its size. The other quantities are unchecked. No measured shift was compared for Yb.", "limits": "There is no silicon channel, gate metal or fixed charge, and the layer was put at the interface by hand. The potentials have no explicit long-range electrostatics. PET-MAD's energies favour large dipoles more than r²SCAN's do, so it probably exaggerates differences between layers. The slab's free faces can set its gap. The melt's height is fixed by an assumed volume for each oxide, which the added thickness mostly repeats.", "note": "This is one small glass. Its step scatters from glass to glass by 0.6 to 1.2 V, depending on the layer, so only the mean of many is a prediction. A state's shares are of its weight inside VASP's PAW spheres, and another division would give other shares.", "zero_of_the_shifts": "The blank only adds HfO₂ to HfO₂, which should shift nothing, yet its vacuum step lies 0.26 ± 0.05 V from that of the stack with no layer, for an unknown cause. So the zero of these shifts is unsure by about that much, and those from the blank were mostly more negative than the measured ones.", "threshold_shift_of_all_cells_V": {"mean": -0.277, "standard_error": 0.067, "cells": 126, "mean_from_the_stack_with_no_layer": -0.003}, "r2SCAN": {"vacuum_step_hafnia_less_silica_eV": -1.564, "slab_gap_eV": 4.331, "highest_filled_state_shares": {"O": 0.91, "Si": 0.0, "Hf": 0.04, "Yb": 0.05, "Mg": 0.0}, "lowest_empty_state_shares": {"O": 0.14, "Si": 0.0, "Hf": 0.85, "Yb": 0.01, "Mg": 0.0}, "threshold_shift_V": 0.141, "largest_force_left_eV_per_angstrom": 0.243, "dopants": {"Mg": {"effective_coordination_number": 4.28, "oxygen_bond_angstrom": 1.983, "share_of_its_oxygens_on_Si": 0.33, "share_of_its_oxygens_on_Hf": 0.67}, "Yb": {"effective_coordination_number": 4.88, "oxygen_bond_angstrom": 2.17, "share_of_its_oxygens_on_Si": 0.43, "share_of_its_oxygens_on_Hf": 0.65}}, "Si_O_Si_bridges": 40, "oxygens_on_one_Si": 16, "O_O_bonds": 0}, "structure_from_the_learned_potentials": {"cell_angstrom": [10.5, 10.5, 29.0], "elements": "O O Si O O O O O O Si Si O Si Si Si O O O Si O O O Si O O O Si Si O O Si O O O Si O Si O O Si O O O O O Si O Si O Si Si O O Si Si Si O O O O O Si O O O O Si Si O O O O Hf Hf O Hf O O Hf O Hf O O Hf Hf O Hf O Hf O O O O O O Hf O O O O O Hf O Hf O O Hf Hf O O Hf O O O O O O O O O Hf O O O O Hf O O Hf Hf Hf O O Hf O Hf Hf O O O O O Hf O O Yb O Yb Mg O O Yb O Yb Yb O O O Mg O Yb O O", "tags": "1000010001111101010001000001111010010001110111011001110010010001001010101112121211112221212222111111221111212121222121221211221211112222222211221111111111111111111", "positions_angstrom": [[5.326, 4.546, 10.268], [2.27, 1.735, 8.492], [4.449, 5.534, 6.295], [8.019, 7.15, 5.302], [8.524, 3.012, 6.527], [0.761, 4.096, 10.442], [5.318, 6.712, 5.554], [0.569, 9.319, 8.742], [6.514, 10.289, 7.792], [2.861, 0.768, 9.651], [0.608, 7.155, 12.407], [5.917, 8.419, 9.868], [1.043, 10.27, 12.191], [2.449, 0.048, 14.876], [6.81, 8.898, 8.61], [9.174, 2.505, 13.375], [5.598, 1.404, 5.929], [8.328, 9.072, 9.236], [6.651, 0.181, 6.194], [6.735, 7.722, 7.5], [9.37, 0.597, 7.946], [5.448, 1.116, 13.318], [8.494, 4.187, 7.639], [1.124, 5.967, 8.418], [9.398, 8.479, 6.993], [2.342, 7.92, 7.271], [1.857, 1.486, 6.904], [9.747, 3.559, 10.272], [4.108, 1.223, 10.513], [1.578, 6.316, 13.341], [9.053, 1.391, 12.217], [7.057, 4.287, 8.34], [3.459, 3.243, 17.724], [2.818, 5.676, 6.201], [5.484, 4.293, 8.684], [6.997, 9.486, 14.406], [4.62, 2.615, 6.427], [8.17, 0.663, 5.758], [8.886, 5.684, 7.223], [5.852, 7.826, 11.379], [0.602, 6.667, 10.857], [5.135, 3.195, 15.565], [1.88, 10.378, 6.673], [4.619, 6.809, 11.598], [1.769, 0.345, 10.861], [1.365, 5.543, 9.978], [4.791, 5.529, 7.89], [4.18, 5.218, 11.27], [7.129, 7.099, 12.009], [1.972, 9.331, 7.906], [1.638, 6.504, 6.951], [9.493, 2.044, 10.807], [1.995, 0.539, 13.311], [4.821, 2.652, 17.055], [9.27, 1.555, 6.623], [6.573, 7.714, 5.88], [8.724, 4.504, 11.092], [0.367, 1.914, 6.346], [4.869, 4.063, 5.695], [7.646, 0.601, 12.205], [4.868, 2.918, 8.029], [9.285, 6.987, 6.341], [3.149, 9.836, 8.898], [1.209, 9.699, 15.442], [9.59, 3.572, 8.667], [6.321, 9.27, 5.408], [6.555, 10.398, 13.16], [9.541, 9.507, 8.249], [1.229, 8.694, 12.322], [3.066, 2.214, 6.107], [2.924, 5.454, 10.272], [0.346, 6.641, 5.949], [4.981, 10.185, 19.224], [10.064, 7.146, 17.806], [3.247, 5.811, 19.905], [3.23, 0.909, 22.161], [6.727, 5.962, 19.977], [8.479, 10.0, 21.682], [7.511, 2.119, 18.134], [6.728, 7.596, 23.695], [1.618, 10.141, 19.572], [10.245, 5.982, 19.896], [1.582, 6.215, 17.9], [6.812, 7.301, 18.323], [10.229, 6.156, 22.172], [3.225, 4.782, 23.646], [8.482, 3.492, 23.268], [10.217, 0.29, 20.112], [4.98, 8.743, 23.266], [6.73, 6.987, 15.84], [1.48, 7.272, 21.88], [4.978, 2.027, 21.875], [4.98, 7.275, 21.877], [3.227, 10.033, 23.629], [2.831, 1.384, 15.682], [9.637, 3.302, 15.119], [8.638, 0.445, 17.908], [0.867, 3.414, 18.588], [8.309, 5.94, 17.745], [3.405, 7.218, 16.065], [10.228, 7.595, 23.695], [3.229, 6.156, 22.172], [9.116, 8.74, 16.574], [1.656, 2.513, 16.966], [3.958, 4.277, 12.517], [8.755, 5.152, 14.626], [6.728, 6.159, 22.169], [3.419, 7.235, 18.061], [10.233, 2.342, 23.688], [3.75, 9.685, 14.443], [8.479, 8.746, 23.267], [5.978, 3.558, 17.898], [8.484, 4.751, 21.689], [1.483, 2.026, 21.87], [1.475, 9.998, 21.682], [6.469, 8.852, 19.664], [6.732, 10.038, 23.638], [10.422, 6.797, 15.874], [4.985, 9.999, 21.683], [10.234, 4.784, 23.646], [1.395, 4.958, 19.539], [3.229, 2.339, 23.695], [8.079, 3.049, 16.321], [1.001, 3.989, 15.655], [4.975, 4.748, 21.689], [4.979, 3.492, 23.27], [5.184, 8.748, 17.561], [6.73, 4.785, 23.64], [8.046, 5.45, 12.656], [8.366, 9.918, 19.648], [10.387, 10.265, 16.854], [8.4, 3.196, 19.306], [8.478, 7.275, 21.878], [10.231, 0.907, 22.162], [6.729, 2.345, 23.691], [1.48, 8.742, 23.266], [6.729, 0.91, 22.163], [3.232, 7.592, 23.698], [10.229, 10.036, 23.637], [8.481, 2.026, 21.875], [6.75, 0.851, 19.87], [3.326, 0.744, 20.026], [1.482, 3.491, 23.268], [1.48, 4.747, 21.687], [9.566, 7.104, 12.968], [5.159, 8.453, 15.496], [3.255, 8.838, 19.258], [6.818, 4.766, 15.8], [8.489, 5.03, 19.65], [5.612, 9.276, 12.233], [10.425, 1.646, 16.012], [3.921, 0.158, 12.277], [5.088, 6.148, 18.017], [1.734, 6.012, 15.341], [8.629, 7.633, 14.91], [1.396, 0.75, 17.943], [5.282, 1.163, 17.614], [8.673, 8.077, 19.036], [5.135, 3.192, 13.572], [0.659, 8.842, 18.268], [5.069, 4.662, 19.516], [6.575, 4.528, 13.59], [10.042, 0.142, 12.481]]}, "structure_after_r2SCAN": {"cell_angstrom": [10.5, 10.5, 29.0], "elements": "O O Si O O O O O O Si Si O Si Si Si O O O Si O O O Si O O O Si Si O O Si O O O Si O Si O O Si O O O O O Si O Si O Si Si O O Si Si Si O O O O O Si O O O O Si Si O O O O Hf Hf O Hf O O Hf O Hf O O Hf Hf O Hf O Hf O O O O O O Hf O O O O O Hf O Hf O O Hf Hf O O Hf O O O O O O O O O Hf O O O O Hf O O Hf Hf Hf O O Hf O Hf Hf O O O O O Hf O O Yb O Yb Mg O O Yb O Yb Yb O O O Mg O Yb O O", "tags": "1000010001111101010001000001111010010001110111011001110010010001001010101112121211112221212222111111221111212121222121221211221211112222222211221111111111111111111", "positions_angstrom": [[5.356, 4.578, 10.263], [2.27, 1.735, 8.492], [4.449, 5.534, 6.295], [8.019, 7.15, 5.302], [8.524, 3.012, 6.527], [0.857, 4.253, 10.432], [5.318, 6.712, 5.554], [0.569, 9.319, 8.742], [6.514, 10.289, 7.792], [2.953, 0.793, 9.609], [0.827, 7.365, 12.365], [5.896, 8.487, 9.867], [1.306, 10.473, 12.264], [2.845, 0.371, 14.873], [6.81, 8.898, 8.61], [9.317, 2.721, 13.404], [5.598, 1.404, 5.929], [8.33, 9.057, 9.233], [6.651, 0.181, 6.194], [6.735, 7.722, 7.5], [9.37, 0.597, 7.946], [5.831, 1.384, 13.218], [8.494, 4.187, 7.639], [1.124, 5.967, 8.418], [9.398, 8.479, 6.993], [2.342, 7.92, 7.271], [1.857, 1.486, 6.904], [9.858, 3.682, 10.256], [4.288, 1.255, 10.328], [1.797, 6.478, 13.26], [9.311, 1.572, 12.272], [7.057, 4.287, 8.34], [3.831, 3.605, 17.611], [2.818, 5.676, 6.201], [5.484, 4.293, 8.684], [7.314, 9.704, 14.336], [4.62, 2.615, 6.427], [8.17, 0.663, 5.758], [8.886, 5.684, 7.223], [5.986, 7.964, 11.399], [0.763, 6.878, 10.816], [5.563, 3.48, 15.538], [1.88, 10.378, 6.673], [4.807, 6.891, 11.674], [1.924, 0.506, 10.88], [1.476, 5.686, 9.984], [4.791, 5.529, 7.89], [4.304, 5.326, 11.305], [7.338, 7.308, 11.936], [1.972, 9.331, 7.906], [1.638, 6.504, 6.951], [9.745, 2.184, 10.855], [2.332, 0.764, 13.299], [5.198, 2.958, 17.021], [9.27, 1.555, 6.623], [6.573, 7.714, 5.88], [8.845, 4.643, 11.081], [0.367, 1.914, 6.346], [4.869, 4.063, 5.695], [7.971, 0.686, 12.114], [4.868, 2.918, 8.029], [9.285, 6.987, 6.341], [3.149, 9.836, 8.898], [1.643, 10.008, 15.482], [9.59, 3.572, 8.667], [6.321, 9.27, 5.408], [6.845, 10.582, 13.083], [9.541, 9.507, 8.249], [1.447, 8.892, 12.377], [3.066, 2.214, 6.107], [3.029, 5.619, 10.337], [0.346, 6.641, 5.949], [5.377, 10.541, 19.149], [10.494, 7.536, 17.75], [3.696, 6.224, 19.814], [3.68, 1.33, 22.058], [7.173, 6.367, 19.896], [8.929, 10.422, 21.58], [7.934, 2.492, 18.106], [7.178, 8.017, 23.593], [2.032, 10.542, 19.487], [10.695, 6.393, 19.815], [2.014, 6.622, 17.829], [7.253, 7.678, 18.237], [10.679, 6.578, 22.07], [3.675, 5.203, 23.543], [8.933, 3.913, 23.166], [10.644, 0.705, 20.03], [5.431, 9.164, 23.164], [7.138, 7.313, 15.844], [1.931, 7.694, 21.777], [5.428, 2.448, 21.773], [5.43, 7.696, 21.775], [3.677, 10.454, 23.526], [3.201, 1.758, 15.604], [9.971, 3.609, 15.055], [9.047, 0.811, 17.838], [1.3, 3.83, 18.518], [8.752, 6.328, 17.683], [3.821, 7.501, 15.987], [10.678, 8.016, 23.592], [3.68, 6.577, 22.07], [9.55, 9.09, 16.487], [2.022, 2.886, 16.891], [4.134, 4.375, 12.564], [9.064, 5.433, 14.565], [7.178, 6.58, 22.067], [3.874, 7.602, 17.981], [10.683, 2.763, 23.586], [4.156, 10.032, 14.433], [8.93, 9.167, 23.165], [6.358, 3.852, 17.878], [8.934, 5.172, 21.587], [1.934, 2.447, 21.768], [1.925, 10.419, 21.579], [6.901, 9.254, 19.544], [7.182, 10.459, 23.536], [10.818, 7.106, 15.827], [5.435, 10.42, 21.58], [10.684, 5.206, 23.544], [1.838, 5.373, 19.448], [3.679, 2.76, 23.593], [8.479, 3.405, 16.307], [1.322, 4.319, 15.588], [5.425, 5.17, 21.587], [5.429, 3.913, 23.168], [5.56, 9.073, 17.483], [7.18, 5.206, 23.538], [8.304, 5.712, 12.612], [8.789, 10.3, 19.57], [10.785, 10.634, 16.808], [8.828, 3.599, 19.226], [8.928, 7.696, 21.776], [10.681, 1.328, 22.06], [7.179, 2.766, 23.589], [1.93, 9.163, 23.164], [7.179, 1.331, 22.061], [3.682, 8.014, 23.596], [10.679, 10.457, 23.535], [8.931, 2.447, 21.773], [7.192, 1.242, 19.799], [3.754, 1.129, 19.945], [1.932, 3.912, 23.166], [1.93, 5.168, 21.585], [9.786, 7.349, 12.92], [5.532, 8.728, 15.426], [3.661, 9.232, 19.145], [7.181, 5.09, 15.78], [8.942, 5.433, 19.566], [5.824, 9.462, 12.217], [10.804, 1.976, 15.926], [4.226, 0.502, 12.238], [5.536, 6.501, 17.927], [2.107, 6.302, 15.279], [9.017, 7.873, 14.906], [1.775, 1.148, 17.875], [5.624, 1.467, 17.575], [9.088, 8.468, 18.946], [5.488, 3.458, 13.58], [1.043, 9.237, 18.247], [5.521, 5.064, 19.441], [6.815, 4.907, 13.59], [10.351, 0.41, 12.686]]}, "run_times": ["melt and quench of 2 cells with the learned potential PET-MAD, 64 runs (163 atoms): 2,110 to 5,695 s each on 4 vCPUs (AMD EPYC, Intel Xeon).", "r²SCAN relaxation in VASP, 128 runs (163 atoms): 940 to 15,876 s each on 16 vCPUs (AMD EPYC, Intel Xeon).", "HSE06 single point in VASP, 4 runs (163 atoms): 1,570 to 2,206 s each on 16 vCPUs (AMD EPYC)."]}